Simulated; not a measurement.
{"formula": "C2H2O4Pb", "space_group": "P2_12_12_1", "property": "lattice thermal conductivity", "of": {"temperature_K": 300}, "method": {"name": "the phonons' Boltzmann equation with three-phonon, four-phonon and isotope scattering, and wave-like tunnelling between branches, on forces from r²SCAN+rVV10", "program": "The DFT code, phono3py 4.13 and FourPhonon 1.3, with our own scripts for the force constants", "known_error": "In our tests near 300 K, some in PBEsol, crystals that were too anharmonic for this method or had imaginary modes came out at 0.3 to 4 times the measured value."}, "notes": ["Wavevectors q are in the reciprocal axes of the conventional cell.", "The vibrations are calculated without spin–orbit coupling, which can shift them with such heavy atoms.", "The remaining notes are on the crystal's structure and ground state.", "The gap in r²SCAN+rVV10 is typically 20 to 30% too narrow, by our tests.", "With spin–orbit coupling a gap in r²SCAN+rVV10 is usually too narrow, so it needn't be nearer the real one than the gap without."], "caution": "Some of these results are doubtful; see the notes after them.", "values": {"conductivity_W_per_m_K": null}, "structure": {"cell": {"a": 6.413, "b": 7.418, "c": 8.629}, "sites": [["Pb", "4a", 0.07, 0.2355, 0.3336], ["H", "4a", -0.0238, 0.0161, 0.7852], ["H", "4a", 0.2479, 0.8092, 0.4866], ["C", "4a", 0.0687, 0.1009, 0.7065], ["C", "4a", 0.2528, 0.6603, 0.4879], ["O", "4a", 0.019, 0.7325, 0.8578], ["O", "4a", 0.1494, 0.579, 0.3864], ["O", "4a", 0.1397, 0.4137, 0.0924], ["O", "4a", 0.243, 0.944, 0.1859]], "relaxed_in": "r²SCAN+rVV10", "starting_structure": "a measured one from the Crystallography Open Database"}, "ground_state": {"method": "r²SCAN+rVV10", "program": "dft", "energy_above_hull_meV_per_atom": 133, "magnetic_order": "none"}, "notes_on_the_results": {"notes": ["The conductivity isn't settled, since at 300 K the calculated widths of its phonons are on average 72.6% of their frequencies, counting none as over 100%, and we trust this perturbation theory only up to 8%. Without four-phonon scattering, whose calculated rates are unsure once they are so high, the mean width would be 8.2%. The fitted force constants give no imaginary phonon.", "The solution itself came to 1.10 W/(m K), as a mean over directions. That and the figures below may be far off, and count as no values. In our tests, crystals that were too anharmonic mostly came out at 0.4 to 0.9 times their measured conductivities, but CuI at 4 times. The force constants were fitted to the forces in 70 randomly displaced supercells, with Born charges found by perturbation theory with r²SCAN.", "By direction, the solution came to 0.97 W/(m K) along a, 1.44 along b and 0.88 along c.", "The heat capacity is 2.09 MJ/(m³ K). In displacements as large as classical thermal motion's, the cubic forces are 14% of the harmonic ones. The strongest bonds set that figure, which says little of a loosely held atom. Over all the modes, most of which carry little heat, the phonons' widths are on average 72.6% of their frequencies, and would be 8.2% without four-phonon scattering. Four-phonon collisions make 76% of the scattering of those that carry the heat.", "Half of the heat is carried by phonons below 31 cm⁻¹, and nine tenths below 105, in a spectrum that reaches 3036 and whose widest gap runs from 1652 to 2962. Half is carried by free paths of over 1.1 nm, in modes that hold 0.82% of the heat capacity. Half is carried by phonons that are faster than 1.5 km/s, and half by those that live longer than 0.83 ps. These medians follow whichever modes still carry the heat, so more scattering can raise them.", "By frequency, in steps of 20 cm⁻¹ from zero, the shares of the heat are 21, 46, 16, 5, 2, 2, 2, 1, 1 and 0%, with 5% above 200. By branch, counted from the lowest at each wavevector, the first 6 carry 22, 33, 11, 11, 3 and 2%, and the other 102 together 19%.", "These are the 8 modes with the largest shares of the heat on this mesh of 125 wavevectors, each with its number of equivalent wavevectors, its frequency, speed and lifetime, and their joint share: branch 2 at q = (0, 1/5, 0), ×2, 17 cm⁻¹, 1.8 km/s, 5.1 ps, 7.7%; branch 2 at q = (1/5, 0, 0), ×2, 21 cm⁻¹, 1.9 km/s, 1.9 ps, 3.9%; branch 2 at q = (1/5, 0, 1/5), ×4, 23 cm⁻¹, 1.6 km/s, 1.7 ps, 3.8%; branch 4 at q = (1/5, 0, 1/5), ×4, 44 cm⁻¹, 2.2 km/s, 0.87 ps, 3.7%; branch 3 at q = (0, 0, 1/5), ×2, 24 cm⁻¹, 2.5 km/s, 1.4 ps, 3.4%; branch 1 at q = (0, 1/5, 0), ×2, 16 cm⁻¹, 1.6 km/s, 2.6 ps, 3.4%; branch 2 at q = (0, 1/5, 1/5), ×4, 21 cm⁻¹, 1.6 km/s, 1.6 ps, 3.3%; branch 1 at q = (0, 0, 1/5), ×2, 11 cm⁻¹, 1.7 km/s, 3.0 ps, 3.2%. The modes nearest Γ also stand for the longer waves that the mesh misses, so their shares, and those of the lowest frequencies, depend on the mesh. The four-phonon rates are sampled at random, so the lifetime and share of a mode that is scattered mostly that way can be far off.", "It would be 25% higher without four-phonon scattering, the same with one isotope of each element, and the same by relaxation times. Tunnelling between modes gives 94% of it, or 1.0 W/(m K), which is left out of the shares of the heat above. In grains of 100 nm, whose walls scatter every phonon, it is 1.10 W/(m K), or 100% as much. That includes 1.0 W/(m K) of tunnelling, which was calculated again with the walls' scattering added to the modes' widths. Of the heat in those grains, tunnelling aside, half is carried below 31 cm⁻¹ and nine tenths below 109, and the lowest three branches carry 66%. With tunnelling, the conductivity within such a grain is 0.97 W/(m K) along a, 1.44 along b and 0.88 along c. Tunnelling isn't calculated again for the mean values without four-phonon scattering and with one isotope of each element, but is held at 1.0 W/(m K).", "By the fitted force constants, the lowest optical mode at Γ is 36 cm⁻¹, moving the atoms mostly along b, with 91% of its kinetic energy on Pb; and the lowest mode of the waves that double the cell, at q = (0, 0, 1/2), is 25 cm⁻¹, moving the atoms mostly along b, with 81% of its kinetic energy on Pb and 14% on O. Under 40 cm⁻¹ the fit can be off by tens of cm⁻¹, and can hide a weak instability. A mode can be low because its atoms are heavy, so these shares needn't show which atom is held most loosely.", "At 300 K its phonons are strongly damped. Heat then also shifts their frequencies, which is left out, and can change the value by a third or more. The widths and the four-phonon share may be too high, and the conductivity too low, since the crystal has stiff bonds, with phonons up to 3036 cm⁻¹, and where such bonds swing, as in a molecular ion, this method can overstate four-phonon scattering. Hydrogen's zero-point motion is large, and its effect on the force constants is left out. In our test, r²SCAN gave LiH 1.5 times its measured conductivity, and NaH 3 times a pressed pellet's.", "A separate calculation of its harmonic spectrum, by frozen waves, found no imaginary mode at its own wavevectors."]}, "run_times": {"this_property": ["Drawing of randomly displaced supercells: 6 s on 4 vCPUs (AMD EPYC).", "r²SCAN+rVV10 single point, 74 runs: from 10 s (108 atoms, 4 k-points) to 78 s (180 atoms, 6 k-points) on 16 vCPUs, summing to 32 min.", "r²SCAN DFPT permittivity and Born charges with their ground state (36 atoms, 24 k-points, further k-points of its own for the field's response): 20 s on 16 vCPUs (Intel Xeon).", "phono3py and FourPhonon, phonon Boltzmann transport with three-phonon scattering and randomly sampled four-phonon processes, after a fit of force constants to given forces (36 atoms, 125 three-phonon q-points): 8.6 min on 16 vCPUs (AMD EPYC).", "Together these used 11 vCPU-hours."]}}